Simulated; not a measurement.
{"formula": "Tl3Mn2VSe6", "space_group": "C2/m", "property": "orbital make-up of the electronic states", "method": {"name": "r²SCAN, with Löwdin's projections of the states", "program": "our DFT code", "known_error": "In our tests on 61 crystals, our DFT code and VASP agreed within 0.05 eV on a centre and 1 point on a share nine times in ten, but another choice of orbitals often changes a share by 10 to 60% of itself, and typically moves a centre by 0.1 eV, or by 0.3 for an early metal's d and 0.7 for a metal's p."}, "notes": ["Our DFT code projects the states on free atoms' orbitals, made orthogonal by Löwdin's method, and our own script averages over energy, so counts and shares are approximate.", "A shell's centre is the mean energy of the middle 80% of its filled states, over all its element's atoms, and its marks are the means around their 10% and 90% points. Its count includes its share of the bonds, so a formally empty shell has one too.", "Energies are from the Fermi level, and states are counted down to −12 eV, or −17 for Tl 6s, Tl 6p, V 3d and Se 4p. A shell may have gaps between its marks, so its centre is a mean and needn't be a level. Weight in a distant band can pull a mark far out, and the centre too.", "Densities of states are of both spins, and are converged to about 5%, except beside narrow peaks and in dips. Those at the Fermi level are averaged over about 0.1 eV, so beside a steep edge they take in its tail.", "The rest of the states lies in shells that aren't named, such as most elements' outer s, or in no orbital, as between the atoms. Most metals' empty p shells aren't projected on, so their neighbours' counts and shares take in part of that weight.", "These states are calculated without spin–orbit coupling, which would split Se 4p and Tl 6p.", "The remaining notes are on the crystal's structure and ground state.", "Without a U, r²SCAN can turn an insulating sulfide or selenide with moments into a metal, as r²SCAN did GaV₄S₈ in our tests, though most such metals had no gap in HSE06 either.", "r²SCAN can give a metal moments that are too large, or that the real one lacks, and can choose the wrong order."], "values": {"filled_shells": {"Tl 6s": {"electrons_per_atom": 1.8, "centre_eV": -5.15, "lower_mark_eV": -6.9, "upper_mark_eV": -1.6}, "Tl 6p": {"electrons_per_atom": 1.1, "centre_eV": null, "lower_mark_eV": null, "upper_mark_eV": -1.2}, "Mn 3d": {"electrons_per_atom": 5.3, "centre_eV": -3.43, "lower_mark_eV": -4.5, "upper_mark_eV": -1.7}, "V 3d": {"electrons_per_atom": 3.7, "centre_eV": -1.53, "lower_mark_eV": -4.2, "upper_mark_eV": -0.3}, "Se 4p": {"electrons_per_atom": 4.7, "centre_eV": -2.94, "lower_mark_eV": -5.3, "upper_mark_eV": -1.0}}, "states_at_the_fermi_level_per_eV_per_atom": 0.37, "mean_states_per_eV_per_atom_in_ranges_from_the_fermi_level": {"−1.5 to 0 eV": 0.48, "−0.3 to 0 eV": 0.37, "0 to 0.3 eV": 0.39, "0 to 1.5 eV": 0.2}, "shares_at_the_fermi_level_percent": {"Se 4p": 47, "V 3d": 27, "Mn 3d": 12, "Tl 6p": 7, "Tl 6s": 4, "the rest": 4}, "states_at_the_fermi_level_per_eV_per_atom_of_its_element": {"Tl 6s": 0.054, "Tl 6p": 0.1, "Mn 3d": 0.28, "V 3d": 1.19, "Se 4p": 0.35}}, "structure": {"cell": {"a": 6.677, "b": 11.57, "c": 7.712, "beta": 106.64}, "sites": [["Tl", "2a", 0, 0, 0], ["Tl", "4g", 0, 0.3351, 0], ["Mn", "4h", 0, 0.1668, 0.5], ["V", "2d", 0, 0.5, 0.5], ["Se", "4i", 0.2306, 0, 0.6848], ["Se", "8j", 0.2265, 0.3345, 0.6862]], "relaxed_in": "r²SCAN", "starting_structure": "a calculated one from the Alexandria database"}, "ground_state": {"method": "r²SCAN", "program": "our DFT code", "energy_above_hull_meV_per_atom": 39, "magnetic_order": "ferromagnetic"}, "notes_on_the_results": {"notes": ["Part of Tl 6p lies far down, among the s bands, which pull its lower mark down to −13.3 eV, and can pull its centre too, which comes out at −5.47 eV, so neither is given as a value.", "Within 1.5 eV of the Fermi level the density of states, per eV and atom and averaged over about 0.1 eV, is highest (0.57) at −0.60 eV. Unaveraged, it is under 0.002, as in a gap or a very light band, from about +0.87 to +1.12 eV."]}, "run_times": {"this_property": ["Our DFT code, r²SCAN single point with density of states (12 atoms, 245 k-points, 1,296-point k-mesh for the density of states, spin-polarised): 3.0 min on 16 vCPUs (Intel Xeon)."]}}